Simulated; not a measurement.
{"formula": "SrHgO2", "space_group": "R-3m", "property": "second-order optical susceptibility", "method": {"name": "the symmetry of the structure as r²SCAN relaxed it, within 0.03 Å", "program": "dft", "known_error": "It is exact for that structure, but the relaxation can lose a weak distortion, and can't find one that the starting structure's symmetry forbids."}, "notes": ["The values leave out spin–orbit coupling.", "The remaining notes are on the crystal's structure and ground state.", "A measured crystal that otherwise matches it is reported with a distortion to a lower symmetry, which the calculated one lacks.", "The gap in r²SCAN is typically 20 to 30% too narrow, by our tests."], "structure": {"cell": {"a": 3.834, "c": 19.059}, "sites": [["Sr", "3a", 0, 0, 0], ["Hg", "3b", 0, 0, 0.5], ["O", "6c", 0, 0, 0.3969]], "relaxed_in": "r²SCAN", "starting_structure": "a measured one from the Crystallography Open Database"}, "values": {"powder_d_pm_per_V": 0.0, "largest_d_with_pump_and_harmonic_polarised_alike_pm_per_V": 0.0}, "ground_state": {"method": "r²SCAN", "program": "dft", "energy_above_hull_meV_per_atom": 0, "magnetic_order": "none"}, "notes_on_the_results": {"notes": ["It is zero, since the crystal has an inversion centre.", "The remaining notes are on the crystal's structure and ground state.", "The crystal's relaxation began in space group P3_221 with 12 atoms in the primitive cell, and ended within 0.03 Å of the higher symmetry of space group R-3m."]}}